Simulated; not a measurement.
{"property": "capture of carriers at a defect's level", "host": "β-Si₃N₄", "formula": "Si3N4", "space_group": "P6_3/m", "defect": "C on a site of Si next to a vacancy of N", "symbol": "C_Si–v_N", "level": "(-2/-3)", "lies_on": "site 2 of N's 2 kinds (3 Si at a mean 1.74 Å in the crystal)", "method": "Every value is calculated by DFT, and not measured, in our plane-wave PAW DFT code. Each is under its method's name: the screened hybrid HSE06; DD-r²SCAN, which is r²SCAN with a share of 1/ε∞ = 0.248 of unscreened exact exchange; the middle-range hybrid HISS; or plain r²SCAN, whose gap is too narrow. The cell has 168 sites, on r²SCAN's lattice, with one mean-value k-point and smooth cutoffs centred on 480 eV (HSE06 and HISS) and 510 eV (DD-r²SCAN and r²SCAN). Each charge's start came from a search of many sites, shapes and spins in r²SCAN and HSE06, on an earlier build. HSE06 relaxed those starts. To find two states that a downhill path joins, one charge's structure is then given the other charge and relaxed. Each method relaxed both states at those spins, and followed each along the line through the minima, with closed shells kept unpolarised. Lower electronic states were searched for at both minima's structures, and not at the other points. The points take a looser SCF tolerance than the default, which moved a test's energy by under 0.2 meV. Where the carrier leaves its orbital on the defect, the difference of the two curves is extended as a straight line. Levels have Kumagai and Oba's correction (Phys. Rev. B 89, 195205), and count from that method's own band edges. The ions beyond the cell are added, as a second vibration that a point charge displaces, to the relaxation energies, Huang–Rhys factors, light, barriers and cross-sections. Cross-sections follow Alkauskas, Yan and Van de Walle (Phys. Rev. B 90, 075202), on each method's anharmonic curves. All take HSE06's electron–phonon coupling with the bands within 26 meV of the edge, uncorrected for the cell's charge, and a point charge's Sommerfeld factor at HSE06's harmonic mean mass. That analysis is by our own code. There is no spin–orbit coupling, dispersion term, vibrational entropy or narrowing of the gap by vibrations.", "lab_check": {"result": "This kind missed most of the marks that were set before it was compared with measurements. Only its levels passed. The figures are HSE06's, mostly for Si, Ge and GaN, and no gate oxide or silicon nitride was checked.", "levels": "Passed in HSE06 and DD-r²SCAN, and missed in the other two. 55 of 57 were found, and missed by 0.13 eV on average (10% of the gap), and by up to 0.67. DD-r²SCAN's missed by 0.13, HISS's by 0.18 and r²SCAN's by 0.28. Differences within a host missed by 0.14 eV, which is 90% of their mean size, though those over 0.2 eV had the right sign in 93% of pairs. The only three in oxides (Ga₂O₃ and ZnO) were all about 0.4 eV too shallow (34 to 71% of their depth). HSE06's gaps of GaN and AlN are 8% too narrow, and the other hybrids' 5 to 16% too wide. Oxides' gaps may be further off.", "relaxation_energies": "Missed. 20 were too large by 0.17 eV on average (53% of the measured mean), as an offset and not a factor, and the other hybrids' were larger still. In GaN about 0.07 eV of that comes from how the measured ones are defined. Changes within a host were good to 28%, and those over 0.1 eV had the right sign in 96% of pairs. Ten phonon energies were 37% too low, largely as they leave out the ions beyond the cell.", "light": "Missed. All 16 energies were too low, by 0.45 eV on average (17%; DD-r²SCAN's missed by 12% and HISS's by 11%) and by up to 1.3 in ZnO, though changes over 0.2 eV within a host all had the right sign. Ten widths in GaN were within 11% on average, but their order was unreliable.", "cross_sections": "Missed badly. 30 of 44 got a value. The 16 that release under three times their relaxation energy were off by a median factor of 10, and by up to 10⁵. The other 14 were off by a median factor of about 6,000, and by up to 10¹⁰ or more, nearly all too low, as were all 7 at attractive centres.", "barriers": "Missed. The cross-sections' own had a value for only 11, which missed by 0.02 eV on average, or as much as their size. Of the 16 classical barriers on the curves, 8 were under 0.1 eV, and the rest were 0.12 to 2.3 eV. So a high barrier or a small cross-section here doesn't show that the real capture is slow."}, "known_error": "A random sample, of 69 levels of 25 defects, was repeated in HSE06 in a cell about twice as large, at one k-point. In gaps over 2 eV the levels moved by 0.3% of the gap on average, the relaxation energies by 1.5% of their mean and the barriers by 5% of theirs. In narrower gaps those were 1.3%, 7% and 27%, the last mostly in a few cases. Cross-sections typically moved under twofold, but at worst by over 10⁵ (in Ge). By the later, fuller set of those repeats, about one in nine distances between the minima, and one in seven Huang–Rhys factors, moved by 10% or more. Searching 26 crossings in all coordinates changed their barriers by about 20% of their mean, and lowered 5 by over 0.1 eV. In a small cell, VASP's HSE06 repeated 172 sums of the two relaxation energies to 0.3% of their mean in the wider gaps, and to 0.5% in the narrower. In one more it ended in another electronic state, and was 55% higher. A barrier that rests on an extended curve is rough. Searching 61 defects again, with three times the random moves, found a lower state at 7 of their 183 stable charges (4%).", "definitions": "Q is the mass-weighted distance along the straight line from the higher charge's minimum (x = 0) to the lower's (x = 1). A charge's relaxation energy is its energy at the other's structure above its own minimum. Its phonon energy is from the cell's curvature along Q about that minimum, and its Huang–Rhys factor counts the phonons in its relaxation. A barrier on the curves is the least classical energy at which the two states meet, with the carrier at its band's edge. Tunnelling or a crossing off the line can make a real activation energy far lower, and a repulsive centre's field adds to it. Marcus's is (released − λ)²/4λ, for the mean relaxation energy λ, where the two are within twofold. A capture is inverted if it releases more than the final charge's relaxation energy. Light's energies are vertical ones, between the level and that band's edge. They're given where they lie in the gap and both charges keep the carrier on the defect, and don't show that it glows. A width is at half height, for a Gaussian. It takes one vibration along the line for all those in the cell, and so is narrower than they would give wherever soft and stiff ones both take part. A cross-section is for direct capture by many phonons alone, into one final structure, and is the coefficient over √(3kT/m), with the density-of-states mass. It leaves out capture through excited or hydrogen-like states, other vibrations, Auger capture and light, so a real one can be far larger. The carrier is taken to be in its band, though many oxides trap holes by themselves. A host's atom between the sites, with an empty site beside it, has sometimes just swung aside by about 1 Å, with its bonds whole. A small v is a vacancy.", "notes_with_values_in_HSE06_unless_they_name_another_method": ["Some of these results are doubtful; see the notes after them."], "band_gap_eV": {"HSE06": 5.77, "DD-r²SCAN": 6.95, "HISS": 6.62, "r²SCAN": 4.99}, "level_above_valence_band_eV": {"HSE06": 3.76, "DD-r²SCAN": 4.42, "HISS": 4.35, "r²SCAN": 3.22}, "distance_between_the_minima_u½Å": {"HSE06": 1.68, "DD-r²SCAN": 1.73, "HISS": 1.72, "r²SCAN": 1.68}, "longest_move_of_an_atom_Å": {"HSE06": 0.25, "DD-r²SCAN": 0.26, "HISS": 0.26, "r²SCAN": 0.26}, "part_of_each_relaxation_energy_from_ions_beyond_the_cell_eV": 0.21, "states": [{"charge": -2, "net_spin_μB": 1, "structure_in_HSE06": "One C lies between the sites, with 2 N at 1.42 to 1.43 Å and 1 Si at 1.85 Å. A 4-fold site of Si is empty, 1.99 Å from the C. A 3-fold site of N is empty, 1.86 Å from the C. The two empty sites are 1.74 Å apart. Of the host's other atoms, these have drawn together: Si–Si from 3.05 to 2.43 Å. Of the host's other atoms, these have drawn apart: Si–N from 1.73 to 2.49 Å.", "relaxation_energy_eV": {"HSE06": 1.29, "DD-r²SCAN": 1.44, "HISS": 1.47, "r²SCAN": 1.26}, "phonon_energy_meV": {"HSE06": 58, "DD-r²SCAN": 60, "HISS": 60, "r²SCAN": 58}, "Huang_Rhys_factor": {"HSE06": 20.0, "DD-r²SCAN": 22.0, "HISS": 23.0, "r²SCAN": 20.0}}, {"charge": -3, "net_spin_μB": 0, "structure_in_HSE06": "One C lies between the sites, with 2 N at 1.47 to 1.50 Å and 2 Si at 1.83 to 2.13 Å. A 4-fold site of Si is empty, 2.09 Å from the C. A 3-fold site of N is empty, 1.88 Å from the C. The two empty sites are 1.74 Å apart. Of the host's other atoms, these have drawn together: Si–Si from 3.05 to 2.44 Å. Of the host's other atoms, these have drawn apart: Si–N from 1.73 to 2.41 Å.", "relaxation_energy_eV": {"HSE06": 0.99, "DD-r²SCAN": 1.05, "HISS": 1.07, "r²SCAN": 0.94}, "phonon_energy_meV": {"HSE06": 56, "DD-r²SCAN": 57, "HISS": 58, "r²SCAN": 54}, "Huang_Rhys_factor": {"HSE06": 16.0, "DD-r²SCAN": 16.0, "HISS": 16.0, "r²SCAN": 15.0}}], "electron_capture": {"reaction": "C_Si–v_N(-2) + e⁻ → C_Si–v_N(-3)", "centre": "repulsive", "energy_released_eV": {"HSE06": 2.01, "DD-r²SCAN": 2.53, "HISS": 2.27, "r²SCAN": 1.77}, "Marcus's_barrier_eV": {"HSE06": 0.17, "DD-r²SCAN": 0.34, "HISS": 0.2, "r²SCAN": 0.1}, "emitted_light_eV": {"HSE06": 1.02, "DD-r²SCAN": 1.48, "HISS": 1.2, "r²SCAN": 0.83}, "its_width_at_0_K_eV": {"HSE06": 0.54, "DD-r²SCAN": 0.54, "HISS": 0.55, "r²SCAN": 0.52}, "absorbed_light_that_frees_the_carrier_eV": {"HSE06": 3.3, "DD-r²SCAN": 3.97, "HISS": 3.74, "r²SCAN": 3.02}, "doubts_on_the_cross_section": "With the coupling at C_Si–v_N(-2) instead, HSE06 gives under 1e-24 cm². A point charge overstates the repulsion of so heavy or weakly screened a carrier.", "direct_multiphonon_cross_section_at_300_K_cm²": {"HSE06": 6.1e-23, "DD-r²SCAN": "under 1e-24", "HISS": 9.3e-24, "r²SCAN": 3.9e-22}, "in_HSE06": {"coupling_eV_per_u½Å": 0.027, "coupling_taken_at": "C_Si–v_N(-3)", "Sommerfeld_factor_at_300_K": 1.1e-05, "coefficient_at_300_K_cm³_per_s": 8.5e-16, "cross_section_cm²": {"150 K": 1.4e-24, "450 K": 4.9e-22}, "its_activation_energy_near_300_K_eV": 0.13}}, "hole_capture": {"reaction": "C_Si–v_N(-3) + h⁺ → C_Si–v_N(-2)", "centre": "attractive", "energy_released_eV": {"HSE06": 3.76, "DD-r²SCAN": 4.42, "HISS": 4.35, "r²SCAN": 3.22}, "barrier_rests_on_an_extended_curve_in": "HSE06, DD-r²SCAN, HISS and r²SCAN", "barrier_on_the_curves_eV": {"HSE06": "1.5 to over 2.5, by where the extension begins", "DD-r²SCAN": "2.0 to over 2.5, by where the extension begins"}, "Marcus's_barrier_eV": {"HSE06": 1.51, "DD-r²SCAN": 2.03, "HISS": 1.86, "r²SCAN": 1.02}, "emitted_light_eV": {"HSE06": 2.47, "DD-r²SCAN": 2.98, "HISS": 2.88, "r²SCAN": 1.96}, "its_width_at_0_K_eV": {"HSE06": 0.68, "DD-r²SCAN": 0.73, "HISS": 0.75, "r²SCAN": 0.64}, "absorbed_light_that_frees_the_carrier_eV": {"HSE06": 4.75, "DD-r²SCAN": 5.47, "HISS": 5.43, "r²SCAN": 4.16}, "doubts_on_the_cross_section": "An attractive centre often captures much faster through its hydrogen-like states.", "direct_multiphonon_cross_section_at_300_K_cm²": {"HISS": 8.5e-23, "r²SCAN": 5.3e-19}, "in_HSE06": {"coupling_eV_per_u½Å": 0.068, "coupling_taken_at": "C_Si–v_N(-2)", "Sommerfeld_factor_at_300_K": 62.0}}, "agreement_between_methods": {"the_level_lies": {"in the gap's upper half": "HSE06, DD-r²SCAN, HISS and r²SCAN"}, "the_lower_barrier_on_the_curves_is": {"the electron's": "HISS and r²SCAN"}, "the_electron's_capture_is": {"inverted": "HSE06, DD-r²SCAN, HISS and r²SCAN"}, "the_hole's_capture_is": {"inverted": "HSE06, DD-r²SCAN, HISS and r²SCAN"}, "range_of_λ_among_the_hybrids_as_percent_of_its_mean": 11}, "atoms_in_HSE06": {"orbital_that_takes_the_carrier": "By Löwdin's projections at x = 0.5 and one k-point, which can make like atoms differ, it has 58% on C1 (mostly p) and 5% on N2 (mostly p), and 1% on the half of the atoms that is furthest from the defect.", "bonds_and_near_distances_that_change_most_Å_from_-2_to_-3": ["Si3–C1 2.469 → 2.133", "Si3–N5 1.717 → 1.798", "N2–C1 1.432 → 1.503", "N1–C1 1.423 → 1.467", "Si4–N6 1.738 → 1.780", "Si5–N2 1.721 → 1.681"], "columns": "atom | place at x = 0, in Å from the defect's middle | move to x = 1, in Å | moments at x = 0 and 1, in μB | Bader charges likewise", "nearest_atoms": ["C1 | 0.68 -0.71 0.59 | 0.21 0.14 0.02 | 0.52 0.00 | 0.00 -0.58", "Si1 | -0.64 0.25 1.47 | 0.10 -0.05 -0.03 | 0.06 0.00 | 2.33 2.40", "N1 | 1.14 -1.19 -0.67 | 0.00 -0.03 -0.02 | 0.07 0.00 | -1.93 -1.98", "Si2 | -0.62 2.48 0.49 | 0.00 -0.03 0.00 | 0.00 0.00 | 2.36 2.24", "N3 | -1.79 -1.16 -1.01 | 0.00 -0.01 -0.01 | 0.01 0.00 | -2.30 -2.30", "N4 | -0.19 0.92 -2.58 | -0.01 0.00 -0.01 | 0.00 0.00 | -2.31 -2.31", "Si3 | 2.77 -0.48 1.89 | -0.12 0.03 -0.08 | 0.04 0.00 | 3.19 3.18", "Si4 | 2.68 -0.45 -0.98 | -0.04 0.01 0.04 | 0.04 0.00 | 3.18 3.18", "Si5 | 0.90 -2.99 1.88 | -0.03 -0.02 0.01 | 0.03 0.00 | 3.19 3.19", "N5 | 3.54 -0.93 3.36 | -0.02 0.04 -0.04 | 0.01 0.00 | -2.40 -2.39", "N6 | 3.46 -0.95 -2.46 | 0.00 0.01 0.01 | 0.01 0.00 | -2.39 -2.39"]}, "curves_in_HSE06": {"columns": "x | Q in u½Å | the cell's energy in eV above its own minimum, of C_Si–v_N(-2) | of C_Si–v_N(-3). Brackets mark a point that the curve leaves out, as one charge's electrons are changing their state there or before it, and a dash one that wasn't obtained.", "points": ["-1.45 | -2.43 | 2.609 | 4.473", "-0.72 | -1.21 | 0.610 | 2.129", "-0.35 | -0.59 | 0.144 | 1.353", "0.00 | 0.00 | 0.000 | 0.783", "0.25 | 0.42 | 0.070 | 0.468", "0.50 | 0.84 | 0.278 | 0.224", "0.75 | 1.26 | 0.619 | 0.060", "1.00 | 1.68 | 1.081 | 0.000", "1.39 | 2.33 | (1.938) | 0.178", "1.70 | 2.85 | (2.713) | 0.632", "2.01 | 3.36 | – | 1.430", "2.31 | 3.87 | – | 2.634"]}, "host_crystal": {"primitive_cell_Å": ["0.0000 0.0000 -2.9061", "3.8027 -6.5865 0.0000", "-7.6055 0.0000 0.0000"], "supercell_matrix": [[0, 2, 1], [0, 1, -1], [-4, -1, 0]], "nearest_image_Å": 13.2, "means_over_directions_in_r²SCAN": {"optical_permittivity": 4.02, "static_permittivity": 7.75, "mean_longitudinal_optical_phonon_meV": 130}, "masses_of_one_band_and_valley_in_HSE06": {"electron": {"density_of_states": 0.71, "harmonic_mean": 0.47}, "hole": {"density_of_states": 1.0, "harmonic_mean": 0.96}}}, "notes_on_the_results": {"notes_with_values_in_HSE06_unless_they_name_another_method": ["This C_Si–v_N(-2) lies 0.98 eV above the lowest that was found at that charge, and so is metastable. The level between the two charges' lowest states is at 4.74 eV from the valence band's edge.", "In C_Si–v_N(-2), C has left its site.", "In C_Si–v_N(-3), C has left its site.", "The search for starts, in HSE06 or r²SCAN, met a state well under its own lowest C_Si–v_N(-3), at this charge or another, in which the host had rearranged further or another defect had formed. That state wasn't taken as a start.", "In HSE06 and DD-r²SCAN the range of the hole's barrier includes an extension from a point at which two orbitals seem to mix, which tends to be too high."]}, "run_times": ["HSE06 relaxation and search for lower electronic states in our DFT code, 4 runs (167 atoms): 18 to 22 s each on one H100.", "HSE06 in our DFT code: both charges' relaxations, the points of both curves, and the searches for lower electronic states (167 atoms): 120 s on one H100.", "HSE06 relaxation of the perfect supercell, and band edges in the primitive cell, in our DFT code (168 atoms): 27 s on one H200.", "HSE06 electron–phonon couplings with the band edges in our DFT code (167 atoms): 105 s on one H100.", "DD-r²SCAN in our DFT code: both charges' relaxations, the points of both curves, and the searches for lower electronic states (167 atoms): 145 s on one H100.", "DD-r²SCAN relaxation of the perfect supercell, and band edges in the primitive cell, in our DFT code (168 atoms): 17 s on one H200.", "HISS in our DFT code: both charges' relaxations, the points of both curves, and the searches for lower electronic states (167 atoms): 241 s on one H100.", "HISS relaxation of the perfect supercell, and band edges in the primitive cell, in our DFT code (168 atoms): 37 s on one H200.", "r²SCAN in our DFT code: both charges' relaxations, the points of both curves, and the searches for lower electronic states (167 atoms): 533 s on 32 vCPUs (AMD EPYC 9755).", "r²SCAN relaxation of the perfect supercell, and band edges in the primitive cell, in our DFT code (168 atoms): 12 s on 32 vCPUs (AMD EPYC)."]}